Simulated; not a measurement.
{"formula": "LuAu4", "space_group": "I4/m", "property": "optical response and colour of a metal", "method": {"name": "r²SCAN", "program": "dft", "known_error": "In our tests on 21 metals, its reflectance near 633 nm missed the measured one by 4 percentage points in the median, but by 19 to 28 in copper, TiN and AuAl₂, and in an earlier test by 38 in VN."}, "notes": ["The spectrum is that of independent particles, without local fields or spin–orbit coupling. The free electrons' damping isn't calculated, but taken as 0.1 eV. The transitions between bands are smeared by 0.1 eV, and their lifetimes, which would smooth peaks and dips, are left out.", "A reflectance is a flat surface's at normal incidence, and the colour is that of its mirror reflection in daylight. They and ε are means over polarisations. The film is free-standing and has that mean ε, and the sunlight is AM1.5G. The sphere is far smaller than the wavelength, and a value for a range is a mean over photon energy.", "r²SCAN puts the filled d bands of Au too high, so any transitions from them begin too low, in a true metal by some tenths of an eV.", "The lowest plasmon is taken as the first energy at which ε₁ rises through zero with an ε₂ under 2, or under 5 if that zero is sharp."], "values": {"unscreened_plasma_energy_of_free_electrons_eV": 5.26, "polarisation_of_plasmon_and_onset": "none, as they are those of the mean ε", "lowest_plasmon_eV": null, "interband_onset_eV": null, "reflectance_percent": {"450 nm": 56, "550 nm": 61, "633 nm": 62, "650 nm": 62}, "permittivity_at_633_nm": {"ε1": -5.6, "ε2": 25}, "interband_ε2": {"0.5 eV": 12, "0.75 eV": 10, "1 eV": 16, "1.25 eV": 29, "1.5 eV": 37, "2 eV": 24, "3 eV": 11, "5 eV": 7.1}, "plasmonic_quality_−ε1/ε2_at_633_nm": 0.22, "colour_CIELAB": {"L*": 82, "a*": 0, "b*": 4, "C*": 4}, "sunlight_absorbed_by_an_opaque_piece_percent": 40, "daylight_through_a_10_nm_film_percent": 21, "width_of_hyperbolic_range_eV": 0.0, "absorption_of_a_small_sphere_in_water_um2_per_um3": {"400 to 700 nm": 17, "700 to 1350 nm": 4.2}, "mean_interband_ε2_from_800_to_2500_nm": 21}, "structure": {"cell": {"a": 6.706, "c": 4.122}, "sites": [["Lu", "2a", 0, 0, 0], ["Au", "8h", 0.2, 0.3985, 0]], "relaxed_in": "r²SCAN", "starting_structure": "a calculated one from the Materials Project"}, "ground_state": {"method": "r²SCAN", "program": "dft", "energy_above_hull_meV_per_atom": 0, "magnetic_order": "none"}, "notes_on_the_results": {"notes": ["The DFT code found the electrons' ground state again for the spectrum, with its own PAW datasets, at the structure that an earlier build had relaxed. The spectrum's ε₁ includes, at each photon energy, the part from the empty bands above those that are summed, and from the atoms' cores where their datasets allow that.", "The free electrons' plasma energy is 5.26 eV (5.3 across c and 5.2 along c). The mean ε₁ first rises through zero at 0.91 eV, but with an ε₂ of 17 that is too damped to count as a plasmon. The mean ε has no plasmon up to 24 eV.", "Up to 8 eV, the mean ε₂ of the transitions between bands has a local peak of 38 at 1.4 eV. It is already over 1 at 0.3 eV, the lowest energy that is looked at, so no onset is given.", "At 633 nm, by axis, ε is −1.1 + 26i across c and −14 + 25i along c. Depending on the polarisation, it reflects 58% across c and 70% along c, a contrast of 11 points by the unrounded values.", "The absorption of a small sphere of it in water has no strong, clear peak between 0.5 and 5 eV, but rises to 59 μm² per μm³ by 5 eV. The sphere's plasmon needs ε₁ near −3.5 and a small ε₂.", "From 5.33 eV to 5.62 eV, ε₁ is negative for one polarisation and positive for another, and that is the widest of several such stretches. But to count as hyperbolic it has to be larger in size than ε₂ in both, and no such range is 0.05 eV wide. Within that stretch it comes nearest at 5.38 eV, where ε is −0.35 + 6.7i across c and 0.34 + 5.3i along c."]}, "run_times": {"this_property": ["r²SCAN single point with independent-particle optics (5 atoms, 768 k-points, 34 empty bands, k·p interpolation between 384 of the k-points): 38 s on 16 vCPUs (Intel Xeon)."]}}